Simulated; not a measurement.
{"material": "amorphous SiO₂/largely crystalline HfO₂ with an oxide layer of 75% P and 25% Ge", "family": "dipole layers between amorphous silica and largely crystalline hafnia", "design": {"dopant": "P", "codopant": "Ge", "share": 25}, "added_cations_1e14_per_cm2": {"Ge": 1.81, "P": 5.44}, "method": "Learned potentials made this structure. NEP89 quenched the two films, and PET-MAD relaxed them, and then, with every mass set to 25 u, melted the middle of the stack at 5000 K, held it at 3200 K for 4.5 ps, cooled it to 1400 K in 9 ps and then to 100 K, and relaxed it. r²SCAN at 500 eV (PAW, Γ point, dipole correction) then relaxed it for up to 12 steps, towards 0.12 eV/Å. Atoms tagged 0 stayed where the potentials put them, and those tagged 2 moved as one body. The undoped stacks' and crystalline oxides' values were calculated beforehand in the DFT code, with the same PAW files. A threshold shift is the vacuum step of a blank, which is the same stack with a layer of HfO₂, less this stack's. In trials with P alone, no chain of bonds joined the silica to the hafnia in 3 of 16 cells. The shift of such a cell is that of two separate faces with the oxide between them, and not of a bonded gate stack.", "check_against_measurements": "This method missed its check: for six elements, differences between mean shifts were 0.32 V off, where 0.25 was allowed and predicting no change gives 0.44. That supports a large change's direction, and not its size. The other quantities are unchecked. No measured shift was compared for Ge. No measured shift was compared for P.", "limits": "There is no silicon channel, gate metal or fixed charge, and the layer was put at the interface by hand. The potentials have no explicit long-range electrostatics. PET-MAD's energies favour large dipoles more than r²SCAN's do, so it probably exaggerates differences between layers. The slab's free faces can set its gap. The melt's height is fixed by an assumed volume for each oxide, which the added thickness mostly repeats.", "note": "This is one small glass. Its step scatters from glass to glass by 0.6 to 1.2 V, depending on the layer, so only the mean of many is a prediction. A state's shares are as the DFT code divides it among the atoms, and another division would give other shares.", "zero_of_the_shifts": "The blank only adds HfO₂ to HfO₂, which should shift nothing, yet its vacuum step lies 0.26 ± 0.05 V from that of the stack with no layer, for an unknown cause. So the zero of these shifts is unsure by about that much, and those from the blank were mostly more negative than the measured ones. This layer's mean shift is negative from the blank and positive from the stack with no layer, so the calculation doesn't show which way it moves a threshold.", "threshold_shift_of_all_cells_V": {"mean": -0.185, "standard_error": 0.107, "cells": 119, "mean_from_the_stack_with_no_layer": 0.08}, "r2SCAN": {"vacuum_step_hafnia_less_silica_eV": -1.949, "slab_gap_eV": 3.765, "highest_filled_state_shares": {"O": 0.95, "Si": 0.04, "Hf": 0.0, "P": 0.01, "Ge": 0.0}, "lowest_empty_state_shares": {"O": 0.57, "Si": 0.01, "Hf": 0.12, "P": 0.07, "Ge": 0.24}, "threshold_shift_V": 0.56, "largest_force_left_eV_per_angstrom": 0.086, "dopants": {"Ge": {"effective_coordination_number": 4.41, "oxygen_bond_angstrom": 1.79, "share_of_its_oxygens_on_Si": 0.11, "share_of_its_oxygens_on_Hf": 0.33}, "P": {"effective_coordination_number": 3.9, "oxygen_bond_angstrom": 1.533, "share_of_its_oxygens_on_Si": 0.19, "share_of_its_oxygens_on_Hf": 0.38}}, "Si_O_Si_bridges": 46, "oxygens_on_one_Si": 5, "O_O_bonds": 0}, "structure_from_the_learned_potentials": {"cell_angstrom": [10.5, 10.5, 30.0], "elements": "O O O Si O O Si Si O O O O O O Si O O Si Si O O O Si O O Si Si Si Si O O O Si Si O O O O O O O O O Si O Si O O O O O O Si Si Si O Si O Si O Si O O Si O Si Si O O O O O O O Hf O O O Hf O O O Hf O O O O Hf Hf Hf O Hf Hf Hf O Hf Hf O Hf O Hf Hf O O O Hf Hf O O O O O Hf O O O Hf O O O Hf Hf O Hf O Hf Hf O O O O O O O O O Hf O O O O O O O P O P O O O O P O O P O O Ge P P Ge O O O O O O O O O O", "tags": "001010111011001110000110000011110101011110001100110011000111111100001100212122211211121222112121112111212212211112122212222121111112221122221212111111111111111111111111111", "positions_angstrom": [[1.993, 1.491, 8.84], [4.124, 2.274, 7.443], [2.494, 9.855, 11.739], [9.264, 4.665, 5.919], [8.699, 9.248, 10.252], [5.684, 2.677, 5.412], [4.73, 9.438, 9.4], [3.435, 3.421, 11.276], [8.019, 1.197, 10.128], [8.797, 4.752, 7.474], [7.746, 7.537, 11.567], [0.972, 5.834, 9.827], [2.145, 7.383, 7.903], [10.11, 0.345, 8.596], [6.227, 4.407, 10.881], [9.804, 10.293, 12.082], [2.332, 4.493, 11.773], [0.971, 0.713, 7.833], [4.201, 2.12, 5.837], [4.209, 0.537, 5.475], [8.827, 8.846, 5.929], [3.138, 1.932, 11.81], [8.645, 10.462, 9.222], [0.707, 1.694, 6.55], [6.186, 9.282, 5.908], [2.077, 8.446, 6.671], [9.853, 7.606, 6.238], [4.667, 9.713, 6.296], [3.722, 0.436, 11.741], [5.288, 8.181, 12.29], [8.372, 5.741, 13.831], [6.569, 4.344, 9.269], [0.854, 7.152, 8.868], [9.717, 6.567, 13.423], [7.365, 2.613, 7.543], [3.46, 3.534, 9.67], [4.688, 10.034, 7.885], [3.469, 8.509, 9.775], [2.275, 7.15, 11.746], [0.906, 8.398, 9.958], [4.611, 2.987, 18.933], [10.065, 7.369, 7.865], [2.804, 2.816, 5.264], [7.881, 3.848, 8.46], [4.626, 0.235, 10.389], [8.538, 2.569, 10.827], [1.689, 9.894, 7.275], [1.978, 3.761, 7.541], [0.122, 5.722, 12.387], [5.852, 5.961, 11.042], [3.549, 8.567, 5.995], [7.71, 10.076, 7.932], [5.823, 9.445, 13.142], [1.426, 5.791, 11.419], [2.926, 2.761, 8.41], [8.186, 3.61, 5.246], [1.425, 3.113, 6.156], [5.97, 8.433, 9.759], [8.619, 8.961, 11.898], [7.35, 9.748, 12.751], [6.228, 7.516, 11.1], [9.713, 2.271, 11.921], [7.441, 3.531, 11.57], [2.268, 8.519, 10.852], [9.304, 6.249, 5.502], [7.235, 2.443, 5.92], [7.643, 9.903, 6.321], [7.726, 0.898, 5.63], [9.023, 3.448, 9.561], [4.972, 3.719, 11.632], [0.268, 4.088, 5.586], [0.856, 7.983, 5.687], [8.345, 4.86, 24.702], [9.124, 8.364, 20.754], [1.801, 3.107, 24.326], [9.569, 1.381, 21.161], [8.343, 1.361, 24.697], [0.33, 10.108, 22.94], [9.716, 8.358, 23.227], [7.108, 1.608, 20.615], [7.294, 3.692, 16.735], [0.328, 3.11, 22.938], [5.226, 8.344, 19.371], [4.756, 0.156, 12.992], [9.449, 4.801, 21.171], [3.053, 10.115, 22.742], [4.276, 8.193, 21.096], [1.802, 10.108, 24.328], [1.802, 6.607, 24.321], [7.053, 6.608, 24.329], [9.792, 3.086, 18.984], [3.005, 3.197, 20.544], [4.468, 8.36, 23.224], [5.475, 1.154, 19.59], [3.096, 8.36, 24.694], [8.356, 10.348, 20.62], [8.34, 6.362, 20.539], [4.198, 10.139, 18.701], [7.049, 3.108, 24.326], [5.677, 8.33, 17.21], [8.53, 3.079, 20.606], [0.655, 4.65, 18.794], [0.653, 1.359, 24.754], [9.766, 6.374, 19.153], [3.096, 4.858, 24.692], [9.716, 1.358, 23.226], [0.487, 1.48, 18.116], [5.905, 8.362, 24.754], [5.578, 3.107, 22.936], [4.248, 1.587, 21.071], [9.603, 10.352, 19.013], [6.727, 1.566, 17.937], [3.207, 3.239, 17.147], [3.054, 6.61, 22.738], [6.552, 9.806, 19.833], [5.58, 6.61, 22.94], [4.463, 1.358, 23.226], [0.655, 4.861, 24.752], [9.956, 7.976, 16.966], [8.304, 10.109, 22.743], [7.051, 10.108, 24.326], [9.714, 4.859, 23.227], [8.346, 8.358, 24.7], [5.348, 5.096, 19.271], [0.655, 8.356, 24.753], [2.805, 6.646, 20.677], [10.435, 8.441, 18.943], [7.149, 4.494, 19.992], [1.314, 9.857, 17.999], [1.713, 2.059, 19.594], [6.578, 6.869, 19.644], [8.302, 6.608, 22.744], [0.33, 6.608, 22.932], [5.904, 4.858, 24.751], [0.968, 1.26, 13.453], [1.611, 4.905, 20.644], [4.467, 4.858, 23.222], [5.902, 1.358, 24.753], [3.049, 3.104, 22.739], [3.095, 1.36, 24.702], [4.299, 4.897, 21.008], [8.3, 3.112, 22.742], [1.478, 7.878, 19.976], [5.582, 10.109, 22.933], [10.175, 1.051, 12.824], [7.291, 1.567, 15.513], [4.934, 5.455, 15.813], [5.402, 5.383, 17.246], [3.545, 9.14, 16.131], [0.773, 5.876, 17.117], [2.579, 1.283, 17.003], [10.158, 6.589, 16.365], [8.954, 3.355, 14.828], [4.483, 6.948, 15.457], [4.905, 8.402, 15.937], [9.581, 8.091, 12.972], [1.15, 3.251, 17.236], [7.922, 4.799, 15.266], [6.52, 2.361, 16.672], [8.834, 1.873, 15.253], [2.942, 10.164, 17.488], [9.663, 1.451, 16.423], [8.808, 5.784, 16.487], [9.021, 1.022, 14.002], [5.07, 2.459, 16.281], [4.024, 6.726, 19.044], [3.681, 4.623, 15.627], [0.06, 6.655, 14.881], [6.122, 5.133, 14.884], [5.697, 9.029, 14.791], [2.797, 4.486, 18.63]]}, "structure_after_r2SCAN": {"cell_angstrom": [10.5, 10.5, 30.0], "elements": "O O O Si O O Si Si O O O O O O Si O O Si Si O O O Si O O Si Si Si Si O O O Si Si O O O O O O O O O Si O Si O O O O O O Si Si Si O Si O Si O Si O O Si O Si Si O O O O O O O Hf O O O Hf O O O Hf O O O O Hf Hf Hf O Hf Hf Hf O Hf Hf O Hf O Hf Hf O O O Hf Hf O O O O O Hf O O O Hf O O O Hf Hf O Hf O Hf Hf O O O O O O O O O Hf O O O O O O O P O P O O O O P O O P O O Ge P P Ge O O O O O O O O O O", "tags": "001010111011001110000110000011110101011110001100110011000111111100001100212122211211121222112121112111212212211112122212222121111112221122221212111111111111111111111111111", "positions_angstrom": [[1.993, 1.491, 8.84], [4.124, 2.274, 7.443], [2.549, 9.869, 11.726], [9.264, 4.665, 5.919], [8.779, 9.299, 10.239], [5.684, 2.677, 5.412], [4.774, 9.446, 9.394], [3.461, 3.453, 11.257], [8.036, 1.228, 10.127], [8.797, 4.752, 7.474], [7.823, 7.649, 11.617], [0.968, 5.843, 9.837], [2.145, 7.383, 7.903], [10.11, 0.345, 8.596], [6.262, 4.448, 10.89], [9.86, 10.446, 12.067], [2.35, 4.506, 11.766], [0.971, 0.713, 7.833], [4.201, 2.12, 5.837], [4.209, 0.537, 5.475], [8.827, 8.846, 5.929], [3.172, 1.957, 11.764], [8.649, 10.496, 9.204], [0.707, 1.694, 6.55], [6.186, 9.282, 5.908], [2.077, 8.446, 6.671], [9.853, 7.606, 6.238], [4.667, 9.713, 6.296], [3.761, 0.466, 11.708], [5.389, 8.269, 12.326], [8.468, 5.986, 13.831], [6.582, 4.366, 9.278], [0.854, 7.152, 8.868], [9.833, 6.738, 13.392], [7.365, 2.613, 7.543], [3.482, 3.549, 9.654], [4.688, 10.034, 7.885], [3.514, 8.519, 9.76], [2.342, 7.161, 11.715], [0.943, 8.406, 9.953], [4.727, 3.376, 18.895], [10.065, 7.369, 7.865], [2.804, 2.816, 5.264], [7.881, 3.848, 8.46], [4.676, 0.249, 10.372], [8.56, 2.605, 10.815], [1.689, 9.894, 7.275], [1.978, 3.761, 7.541], [0.193, 5.798, 12.412], [5.977, 6.015, 11.089], [3.549, 8.567, 5.995], [7.71, 10.076, 7.932], [5.919, 9.585, 13.101], [1.468, 5.815, 11.412], [2.926, 2.761, 8.41], [8.186, 3.61, 5.246], [1.425, 3.113, 6.156], [6.022, 8.459, 9.778], [8.701, 9.084, 11.877], [7.436, 9.906, 12.694], [6.315, 7.579, 11.135], [9.782, 2.393, 11.878], [7.46, 3.548, 11.572], [2.312, 8.534, 10.832], [9.304, 6.249, 5.502], [7.235, 2.443, 5.92], [7.643, 9.903, 6.321], [7.726, 0.898, 5.63], [9.039, 3.467, 9.544], [4.982, 3.8, 11.632], [0.268, 4.088, 5.586], [0.856, 7.983, 5.687], [8.462, 5.288, 24.65], [9.258, 8.774, 20.707], [1.917, 3.535, 24.274], [9.69, 1.796, 21.114], [8.459, 1.789, 24.645], [0.446, 10.536, 22.888], [9.832, 8.785, 23.175], [7.242, 2.025, 20.522], [7.37, 3.993, 16.683], [0.444, 3.537, 22.886], [5.343, 8.747, 19.333], [4.807, 0.25, 12.956], [9.581, 5.217, 21.12], [3.169, 10.543, 22.69], [4.375, 8.61, 21.05], [1.918, 10.536, 24.276], [1.918, 7.035, 24.269], [7.169, 7.036, 24.277], [9.903, 3.477, 18.93], [3.122, 3.598, 20.48], [4.584, 8.788, 23.172], [5.583, 1.542, 19.553], [3.212, 8.788, 24.642], [8.484, 10.759, 20.563], [8.464, 6.778, 20.489], [4.305, 10.526, 18.638], [7.165, 3.535, 24.274], [5.802, 8.684, 17.192], [8.659, 3.495, 20.554], [0.765, 5.036, 18.75], [0.769, 1.787, 24.702], [9.869, 6.778, 19.099], [3.212, 5.285, 24.64], [9.832, 1.786, 23.174], [0.607, 1.862, 18.056], [6.021, 8.79, 24.702], [5.694, 3.535, 22.884], [4.368, 1.994, 21.034], [9.722, 10.746, 18.959], [6.788, 1.869, 17.87], [3.312, 3.632, 17.078], [3.171, 7.038, 22.686], [6.645, 10.199, 19.857], [5.696, 7.038, 22.888], [4.579, 1.785, 23.174], [0.771, 5.289, 24.7], [10.025, 8.305, 16.885], [8.42, 10.536, 22.691], [7.167, 10.536, 24.274], [9.83, 5.286, 23.175], [8.462, 8.786, 24.648], [5.482, 5.499, 19.236], [0.771, 8.783, 24.7], [2.925, 7.056, 20.625], [10.546, 8.831, 18.849], [7.292, 4.913, 19.94], [1.433, 10.209, 17.915], [1.817, 2.466, 19.554], [6.69, 7.274, 19.619], [8.419, 7.036, 22.692], [0.446, 7.036, 22.88], [6.02, 5.286, 24.699], [1.034, 1.407, 13.432], [1.732, 5.315, 20.588], [4.583, 5.286, 23.17], [6.018, 1.786, 24.7], [3.165, 3.532, 22.687], [3.211, 1.788, 24.65], [4.422, 5.307, 20.963], [8.416, 3.54, 22.69], [1.584, 8.241, 19.876], [5.698, 10.537, 22.881], [10.242, 1.197, 12.8], [7.366, 1.846, 15.47], [5.023, 5.809, 15.768], [5.46, 5.704, 17.214], [3.704, 9.541, 16.058], [0.917, 6.271, 17.099], [2.667, 1.668, 16.972], [10.266, 6.906, 16.323], [9.019, 3.612, 14.766], [4.563, 7.305, 15.46], [5.036, 8.747, 15.913], [9.73, 8.244, 12.893], [1.253, 3.638, 17.189], [8.023, 5.076, 15.263], [6.592, 2.661, 16.603], [8.915, 2.139, 15.2], [3.06, 10.542, 17.408], [9.755, 1.766, 16.383], [8.956, 6.041, 16.481], [9.089, 1.232, 13.987], [5.147, 2.78, 16.208], [4.145, 7.12, 19.006], [3.771, 4.986, 15.546], [0.175, 6.91, 14.843], [6.23, 5.509, 14.874], [5.883, 9.289, 14.77], [2.907, 4.859, 18.576]]}, "run_times": ["melt and quench of 2 cells with the learned potential PET-MAD, 64 runs (171 atoms): 2,592 to 8,457 s each on 4 vCPUs (AMD EPYC, Intel Xeon).", "r²SCAN relaxation, 127 runs (171 atoms): 116 to 1,870 s each on 16 vCPUs (AMD EPYC, Intel Xeon).", "HSE06 single point, 4 runs (171 atoms): 499 to 594 s each on 16 vCPUs (AMD EPYC)."]}